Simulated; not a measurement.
{"formula": "V10Mn", "space_group": "C2/m", "property": "surface energy and work function", "of": {"face": "(2 0 -1)", "termination": "V, with V at 0.36 Å, V at 0.71 Å, V at 1.08 Å, V at 1.46 Å and Mn at 1.80 Å beneath it as cut"}, "method": {"name": "r²SCAN on a slab", "program": "dft", "known_error": "In our r²SCAN tests on four faces of Fe and Ni, work functions were 0.25 to 1.0 eV too low, and Fe's mean surface energy matched measurement; other magnets' are untested."}, "notes": ["The slab was started in the crystal's magnetic order, and no other was tried at the face.", "The surface stress is rough: in our test on one face of a metal, it went from 0.8 to 1.9 N/m with the mesh and the thickness.", "The moments are sizes, for each element's outermost atoms, however deep those lie. Each is within a sphere whose radius is about 0.4 of its atom's shortest bond, so a change in that bond at the face changes the value by that alone.", "The cut breaks 66.4 V–V (2.55 to 3.00 Å) and 5.5 V–Mn (2.99 Å) bonds per nm², for the two new faces together.", "The slab is bare and stoichiometric. A learned potential (PET-OMat) chose its cut and starting positions, from which r²SCAN relaxed it. A reconstruction may have been missed, and no other thickness was tried.", "The remaining notes are on the crystal's structure and ground state.", "r²SCAN can give a metal moments that are too large, or that the real one lacks, and can choose the wrong order."], "values": {"surface_energy_J_per_m2": 2.55, "work_function_eV": 3.87, "tensile_surface_stress_averaged_over_directions_N_per_m": 1.9, "outer_atoms_move_out_from_slab_middle_A": {"V": -0.06}, "moment_within_spheres_of_topmost_atoms_μB": {"V": 1.79, "Mn": 2.23}, "their_moment_within_spheres_in_the_crystal_μB": {"V": 0.77, "Mn": 2.12}}, "structure": {"cell": {"a": 13.864, "b": 4.174, "c": 5.014, "beta": 88.5}, "sites": [["V", "4i", 0.0909, 0, 0.4536], ["V", "4i", 0.1815, 0, 0.913], ["V", "4i", 0.2724, 0, 0.3633], ["V", "4i", 0.3634, 0, 0.8137], ["V", "4i", 0.4554, 0, 0.2712], ["Mn", "2a", 0, 0, 0]], "relaxed_in": "r²SCAN", "starting_structure": "a guess, made by putting other elements into another crystal's structure, and relaxing or resizing it with learned potentials", "slab": {"atoms": 66, "thickness_A": 12.0, "surface_cell": {"a": 4.17, "b": 17.32, "gamma": 90.0}}}, "ground_state": {"method": "r²SCAN", "program": "dft", "energy_above_hull_meV_per_atom": 9, "magnetic_order": "antiferromagnetic"}, "run_times": {"this_property": ["The learned potential PET-OMat, first guess at the structure, which DFT may not use (22 atoms): 11 s on 4 vCPUs (AMD EPYC).", "The learned potential PET-OMat, screening and relaxations of candidate slabs, 3 runs (at most 96 atoms): from 37 s (1 face) to 3.0 min (13 faces) on 16 vCPUs, summing to 4.4 min.", "r²SCAN relaxation in a fixed cell, 4 runs (spin-polarised, cell with vacuum): from 4.6 min (66 atoms, 27 k-points, 10 steps) to 34 min (88 atoms, 18 k-points, 9 steps) on 16 vCPUs, summing to 75 min.", "r²SCAN single point, 7 runs (spin-polarised): from 77 s (22 atoms, 704 k-points) to 11 min (66 atoms, 52 k-points, cell with vacuum) on 16 vCPUs, summing to 42 min.", "Together these used 32 vCPU-hours.", "These runs were for 4 cuts of its faces together."]}}